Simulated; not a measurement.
{"formula": "RbYSe2", "space_group": "R-3m", "property": "Bader charges", "method": {"name": "r²SCAN+rVV10, with Bader's analysis of the density", "program": "our DFT code", "known_error": "In our tests on over 100 crystals, our DFT code's and VASP's mean charges of an element differed by 0.01 e in the median, and by about 0.3 e at most, in perchlorates, where our DFT code's match a calculation with all the electrons."}, "notes": ["A Bader charge is not an oxidation state: in a salt it's usually smaller, and in an alloy it also counts how the atoms share the space.", "Our own script averages the atoms' charges, and gives any maximum of the density on a bond between two like atoms of a non-metal or metalloid to those atoms.", "The remaining notes are on the crystal's structure and ground state.", "The gap in r²SCAN+rVV10 is typically 20 to 30% too narrow, by our tests."], "values": {"mean_charges_e": {"Rb": 0.79, "Y": 1.98, "Se": -1.38}, "mean_basin_volumes_Å3": {"Rb": 28.0, "Y": 15.4, "Se": 38.6}}, "structure": {"cell": {"a": 4.201, "c": 23.678}, "sites": [["Rb", "3a", 0, 0, 0], ["Y", "3b", 0, 0, 0.5], ["Se", "6c", 0, 0, 0.2326]], "relaxed_in": "r²SCAN+rVV10", "starting_structure": "a calculated one, made by putting other elements into a structure from the Materials Project or the Crystallography Open Database and relaxing it with the learned potential PET-OMat"}, "ground_state": {"method": "r²SCAN+rVV10", "program": "our DFT code", "energy_above_hull_meV_per_atom": 0, "magnetic_order": "none"}, "run_times": {"this_property": ["Our DFT code, r²SCAN+rVV10 single point with Bader charges (4 atoms, 392 k-points): 13 s on 4 vCPUs (Intel Xeon)."]}}